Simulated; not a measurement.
{"formula": "Na3RuH7", "space_group": "P4_2/mnm", "property": "Raman spectrum", "method": {"name": "harmonic modes at Γ, from force constants, Born charges and Raman tensors by perturbation theory in r²SCAN, with Placzek's formula for a powder's areas at 532 nm and 300 K, off resonance", "program": "The DFT code, with our own scripts for the modes, their symmetries and their areas", "known_error": "In our tests on 40 insulators, half of 110 measured Raman lines were met within 1.4%, and nine in ten within 7%; the line of largest area was the one that is measured strongest in 8 of 10 crystals (whose spectra we took from memory), and no efficiency was set against a measured one."}, "notes": ["Strongest means of largest area. Widths aren't calculated, and a narrow line may stand taller.", "Only a few kinds of bond are examined in naming a mode's motion, so it may also stretch others.", "The remaining notes are on the crystal's structure and ground state.", "The gap in r²SCAN is typically 20 to 30% too narrow, by our tests."], "caution": "Some of these results are doubtful; see the notes after them.", "values": {"lines_allowed_by_symmetry": 44, "strongest_line_cm-1": 2082, "strongest_line_percent_of_area": 38, "strongest_line_efficiency_1e-9_per_cm_per_sr": 500, "total_efficiency_1e-9_per_cm_per_sr": 1300, "lines": [{"frequency_cm-1": 28, "symmetry": "B1g", "area_percent_of_strongest": null, "kinetic_energy_and_motion": "Ru 59%, Na 38%; shifts RuH₇ groups"}, {"frequency_cm-1": 62, "symmetry": "Eg", "area_percent_of_strongest": "<1", "kinetic_energy_and_motion": "Ru 57%, Na 36%; shifts RuH₇ groups"}, {"frequency_cm-1": 86, "symmetry": "Eg", "area_percent_of_strongest": "<1", "kinetic_energy_and_motion": "Na 79%, Ru 19%"}, {"frequency_cm-1": 88, "symmetry": "A1g", "area_percent_of_strongest": "<1", "kinetic_energy_and_motion": "Ru 67%, Na 29%; shifts RuH₇ groups"}, {"frequency_cm-1": 95, "symmetry": "B1g", "area_percent_of_strongest": 1, "kinetic_energy_and_motion": "Na 90%"}, {"frequency_cm-1": 121, "symmetry": "B2g", "area_percent_of_strongest": "<1", "kinetic_energy_and_motion": "Na 75%, Ru 23%"}, {"frequency_cm-1": 125, "symmetry": "Eg", "area_percent_of_strongest": 2, "kinetic_energy_and_motion": "Na 92%"}, {"frequency_cm-1": 143, "symmetry": "Eg", "area_percent_of_strongest": "<1", "kinetic_energy_and_motion": "Na 83%, Ru 17%"}, {"frequency_cm-1": 156, "symmetry": "B1g", "area_percent_of_strongest": "<1", "kinetic_energy_and_motion": "Na 88%"}, {"frequency_cm-1": 163, "symmetry": "A1g", "area_percent_of_strongest": 7, "kinetic_energy_and_motion": "Na 86%"}, {"frequency_cm-1": 171, "symmetry": "B2g", "area_percent_of_strongest": "<1", "kinetic_energy_and_motion": "Ru 69%, Na 27%; shifts RuH₇ groups"}, {"frequency_cm-1": 194, "symmetry": "B2g", "area_percent_of_strongest": "<1", "kinetic_energy_and_motion": "Na 97%"}, {"frequency_cm-1": 195, "symmetry": "B1g", "area_percent_of_strongest": "<1", "kinetic_energy_and_motion": "Na 79%, Ru 20%"}, {"frequency_cm-1": 198, "symmetry": "A1g", "area_percent_of_strongest": 4, "kinetic_energy_and_motion": "Na 87%"}, {"frequency_cm-1": 220, "symmetry": "A1g", "area_percent_of_strongest": "<1", "kinetic_energy_and_motion": "Na 95%"}, {"frequency_cm-1": 256, "symmetry": "B2g", "area_percent_of_strongest": "<1", "kinetic_energy_and_motion": "Na 99%"}, {"frequency_cm-1": 327, "symmetry": "Eg", "area_percent_of_strongest": 5, "kinetic_energy_and_motion": "H 94%; turns RuH₇ groups"}, {"frequency_cm-1": 381, "symmetry": "Eg", "area_percent_of_strongest": 2, "kinetic_energy_and_motion": "H 96%; turns RuH₇ groups"}, {"frequency_cm-1": 489, "symmetry": "B1g", "area_percent_of_strongest": 1, "kinetic_energy_and_motion": "H 97%; turns RuH₇ groups"}, {"frequency_cm-1": 630, "symmetry": "B1g", "area_percent_of_strongest": "<1", "kinetic_energy_and_motion": "H 99%; bends RuH₇ groups"}, {"frequency_cm-1": 643, "symmetry": "Eg", "area_percent_of_strongest": "<1", "kinetic_energy_and_motion": "H 100%; bends RuH₇ groups"}, {"frequency_cm-1": 680, "symmetry": "Eg", "area_percent_of_strongest": 1, "kinetic_energy_and_motion": "H 100%; bends RuH₇ groups"}, {"frequency_cm-1": 702, "symmetry": "Eg", "area_percent_of_strongest": "<1", "kinetic_energy_and_motion": "H 98%; bends RuH₇ groups"}, {"frequency_cm-1": 757, "symmetry": "A1g", "area_percent_of_strongest": 7, "kinetic_energy_and_motion": "H 98%; bends RuH₇ groups"}, {"frequency_cm-1": 783, "symmetry": "B2g", "area_percent_of_strongest": "<1", "kinetic_energy_and_motion": "H 99%; bends RuH₇ groups"}, {"frequency_cm-1": 784, "symmetry": "Eg", "area_percent_of_strongest": 14, "kinetic_energy_and_motion": "H 100%; bends RuH₇ groups"}, {"frequency_cm-1": 808, "symmetry": "A1g", "area_percent_of_strongest": 20, "kinetic_energy_and_motion": "H 98%; bends RuH₇ groups"}, {"frequency_cm-1": 822, "symmetry": "B2g", "area_percent_of_strongest": "<1", "kinetic_energy_and_motion": "H 98%; bends RuH₇ groups"}, {"frequency_cm-1": 856, "symmetry": "B1g", "area_percent_of_strongest": 15, "kinetic_energy_and_motion": "H 99%; bends RuH₇ groups"}, {"frequency_cm-1": 870, "symmetry": "B1g", "area_percent_of_strongest": "<1", "kinetic_energy_and_motion": "H 98%; bends RuH₇ groups"}, {"frequency_cm-1": 974, "symmetry": "Eg", "area_percent_of_strongest": 11, "kinetic_energy_and_motion": "H 100%; bends RuH₇ groups"}, {"frequency_cm-1": 1009, "symmetry": "A1g", "area_percent_of_strongest": 23, "kinetic_energy_and_motion": "H 100%; bends RuH₇ groups"}, {"frequency_cm-1": 1011, "symmetry": "B2g", "area_percent_of_strongest": 4, "kinetic_energy_and_motion": "H 100%; bends RuH₇ groups"}, {"frequency_cm-1": 1389, "symmetry": "B1g", "area_percent_of_strongest": "<1", "kinetic_energy_and_motion": "H 98%; stretches Ru–H antisymmetrically"}, {"frequency_cm-1": 1722, "symmetry": "B2g", "area_percent_of_strongest": 3, "kinetic_energy_and_motion": "H 100%; stretches Ru–H"}, {"frequency_cm-1": 1727, "symmetry": "A1g", "area_percent_of_strongest": 8, "kinetic_energy_and_motion": "H 100%; stretches Ru–H"}, {"frequency_cm-1": 1770, "symmetry": "Eg", "area_percent_of_strongest": 4, "kinetic_energy_and_motion": "H 98%; stretches Ru–H antisymmetrically"}, {"frequency_cm-1": 1795, "symmetry": "A1g", "area_percent_of_strongest": 2, "kinetic_energy_and_motion": "H 97%; stretches Ru–H antisymmetrically"}, {"frequency_cm-1": 1844, "symmetry": "B2g", "area_percent_of_strongest": "<1", "kinetic_energy_and_motion": "H 98%; stretches Ru–H antisymmetrically"}, {"frequency_cm-1": 1903, "symmetry": "B2g", "area_percent_of_strongest": 4, "kinetic_energy_and_motion": "H 100%; stretches Ru–H"}, {"frequency_cm-1": 1917, "symmetry": "A1g", "area_percent_of_strongest": 17, "kinetic_energy_and_motion": "H 100%; stretches Ru–H"}, {"frequency_cm-1": 1968, "symmetry": "Eg", "area_percent_of_strongest": 3, "kinetic_energy_and_motion": "H 99%; stretches Ru–H antisymmetrically"}, {"frequency_cm-1": 2082, "symmetry": "A1g", "area_percent_of_strongest": 100, "kinetic_energy_and_motion": "H 100%; stretches Ru–H"}, {"frequency_cm-1": 2084, "symmetry": "B2g", "area_percent_of_strongest": "<1", "kinetic_energy_and_motion": "H 100%; stretches Ru–H"}], "optical_modes_by_where_symmetry_allows_them": {"Raman": "11A1g + 9B1g + 11B2g + 13Eg", "infrared": "8A2u + 19Eu", "neither Raman nor infrared": "4A1u + 9A2g + 9B1u + 4B2u"}, "mean_electronic_permittivity": 3.2}, "structure": {"cell": {"a": 9.477, "c": 5.244}, "sites": [["Na", "4f", 0.1158, 0.1158, 0], ["Na", "8i", 0.2003, 0.4663, 0], ["Ru", "4g", 0.2018, 0.7982, 0], ["H", "4g", 0.3248, 0.6752, 0], ["H", "8i", 0.0688, 0.6747, 0], ["H", "8j", 0.2577, 0.2577, 0.207], ["H", "8j", 0.3955, 0.3955, 0.3027]], "relaxed_in": "r²SCAN", "starting_structure": "a measured one, of the deuterated compound, from the Crystallography Open Database"}, "ground_state": {"method": "r²SCAN", "program": "dft", "energy_above_hull_meV_per_atom": 0, "magnetic_order": "none"}, "notes_on_the_results": {"notes": ["Its lines under 50 cm⁻¹ aren't counted among the strongest, in the shares or in the efficiencies. They lie close to the laser's own line, and their areas go nearly as the inverse square of an unsure frequency. As calculated, and in percent of the strongest line above 50 cm⁻¹, the area is 1 at 28 cm⁻¹.", "In the vibration at 2082 cm⁻¹, with the largest move of an atom taken as 0.1 Å, the first-order changes of length include 0.00 to +0.10 Å for Ru–H (1.63 to 1.72 Å long, and changing most at 1.63) and −0.08 to 0.00 Å for Na–H (2.19 to 2.53 Å long, and changing most at 2.19).", "For the three strongest lines above 50 cm⁻¹, the sites with at least 15% of the kinetic energy are: H3 (93%) in the A1g line at 2082 cm⁻¹; H4 (78%) and H3 (22%) in the A1g line at 1009 cm⁻¹; H2 (95%) in the A1g line at 808 cm⁻¹. An element's sites are numbered in the structure's order.", "With a least direct gap of only 2.91 eV in r²SCAN, the Raman strengths are rough, and in our test a gap of 1.2 eV gave ZnO the wrong strongest line. They grow fast as a gap narrows, so any error in the gap shows in them, and a laser of 2.33 eV that is near the real gap, or above it, gives other strengths, by resonance.", "A separate calculation of its harmonic spectrum, by frozen waves, found no imaginary mode at its own wavevectors."]}, "run_times": {"this_property": ["r²SCAN DFPT Γ-point phonons, permittivity and Born charges with their ground state (44 atoms, 45 k-points, further k-points of its own for the field's response): 77 s on 16 vCPUs (AMD EPYC).", "r²SCAN DFPT Raman tensors and χ⁽²⁾ with their ground state (44 atoms, 45 k-points, further k-points of its own for the field's response): 1.9 min on 16 vCPUs (AMD EPYC).", "Together these used 51 vCPU-minutes."]}}